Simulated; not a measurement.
{"title": "Si₃H₈(g) → Si₂H₅* + SiH₃*, at the two atoms of one dimer (bare Ge and bare Ge) on otherwise Cl-covered Ge(001)-2×1", "sort": "dissociative adsorption", "process": "epitaxy on Ge from the vapour, or its doping, pretreatment or contamination", "equation": "Si₃H₈(g) → Si₂H₅* + SiH₃*", "surface": "Cl-covered Ge(001)-2×1: rows of dimers, eight to a cell. Each dangling bond bears Cl, except at the reacting site. The site is the two atoms of one dimer (Ge and Ge), which are bare. What it costs to uncover a site isn't counted. In the equation, * marks a group on the surface.", "molecules": ["trisilane"], "series": [{"series": "dissociative adsorption, as the cover of the other sites changes (reaction: Si₃H₈(g) → Si₂H₅* + SiH₃*; crystal: Ge; face: (001)-2×1; at the two atoms of one dimer (bare Ge and bare Ge))", "what_changes": "the cover of the other sites", "here": "Cl"}, {"series": "dissociative adsorption, as the crystal changes (reaction: Si₃H₈(g) → Si₂H₅* + SiH₃*; face: (001)-2×1; cover of the other sites: Cl; site: the two atoms of one dimer)", "what_changes": "the crystal", "here": "Ge, at the two atoms of one dimer (bare Ge and bare Ge)"}, {"series": "dissociative adsorption, as the reaction changes (crystal: Ge; face: (001)-2×1; cover of the other sites: Cl; at the two atoms of one dimer (bare Ge and bare Ge))", "what_changes": "the reaction", "here": "Si₃H₈(g) → Si₂H₅* + SiH₃*"}], "method": {"slab": "The slab has 7 atomic layers, and was built at the bulk's r²SCAN+rVV10 lattice constants. Its lowest two layers are held, as is the underside's ending of H. The top's reconstruction and cover were chosen, and weren't tested against others. For this record DFT relaxed all but the 64 held atoms of the slab's 158 (Ge₁₁₂H₃₂Cl₁₄), in a periodic cell of 16.00 by 16.00 Å at 90° (2.56 nm²) that is 27.5 Å high.", "dft": "Plane-wave PAW DFT in our DFT code, with a cutoff of 510 eV (around which the plane waves fade out), the single k-point (0.25, 0.25), Gaussian smearing of 0.02 eV and a dipole correction. Each gas is one molecule in a box, at the same cutoff. Structures were converged on r²SCAN+rVV10's own forces, to 0.03 eV/Å unless a doubt says otherwise, by our optimiser, in which a learned potential only chooses the next point. Each energy is then a single point with a search for lower electronic states, magnetic ones included. The values in HSE06-D3(BJ), rev-vdW-DF2 and RPBE are such single points on r²SCAN+rVV10's structures, and not those methods' own minima or saddles. RPBE has no dispersion term, so can put a state that dispersion binds, as it does a large adsorbed molecule, far too high.", "search": "Paths were searched with the potential PET-MAD (PET-MAD-S 1.6, learned from r²SCAN without spin), with D3(BJ) added. From 2 choices of reacting atoms it relaxed 448 poses with the bonds half made, tried to climb from 64 of them to saddles, and drove the bonds from 40 other starts, and found 30 paths, repeats included. 3 of the lowest paths were then tried in DFT. The record gives one that runs downhill from the gas if there is one, and otherwise the lowest, preferring those without side reactions. Each saddle has a negative curvature in DFT, and was followed down on both sides. A lower path, or another reaction altogether, may exist. Any barrier between the gas and the path's start wasn't searched for in DFT.", "clusters": "A value “on a cluster” is the slab's in HSE06-D3(BJ), plus the named method's less HSE06-D3(BJ)'s on H23ClGe10Si3, which is cut from each structure around the reacting atoms, with H on its 15 cut bonds. A gas is its own cluster. Those runs are our DFT code's, all-electron and scalar-relativistic, with the functionals in x2c-TZVPPall with added diffuse functions, and with no counterpoise correction. Whatever the cluster leaves out, such as most of a molecule's binding by dispersion, stays the hybrid's. As a test of the cut, the change from r²SCAN+rVV10 to HSE06-D3(BJ) in the barrier differs by 0.02 eV between cluster and slab, or 5% of that value.", "zero_point_terms": "They are harmonic, from the vibrations of 17 atoms at and around the reacting bonds, with all the others held. Each is for r²SCAN+rVV10's own states, and needn't suit a method whose value is between others.", "warnings": "The optimiser's points go through the program's interface for dynamics, which can warn of a trajectory's energy whenever the search jumps to an unrelated structure. A real change of electronic state at a given structure shows against its single point, and is then listed as a doubt."}, "known_errors": ["This sort of step missed our check against measurements. Against 3 measured activation energies of hydrides' and HCl's sticking on Si(001) and Ge(001), with zero-point terms added and the lowest of our mechanisms for each, r²SCAN+rVV10 was off by 0.33 eV on average (98% of their mean size), and too low in each. On the same structures the error was 0.26 eV (77%) in HSE06-D3(BJ), 0.21 eV (62%) in rev-vdW-DF2, 0.19 eV (57%) in RPBE. An apparent activation energy of sticking is only a rough measure of the saddle's energy from the gas.", "In 94 random steps of this kind, a second search with two to four times the tries found a path more than 0.1 eV lower, or one with no barrier, in 6, where barriers averaged 1.0 eV. Six slower ones hadn't ended, and neither search can find a mechanism that wasn't among its routes.", "On our structures, mostly of non-metals, VASP's single points repeated 133 of r²SCAN+rVV10's barriers to 0.008 eV on average (1% of their mean size), and 159 reaction energies to 0.012 eV (1%). A finer k-mesh moved such values by under 0.01 eV on average (under 1%), and by 0.17 eV at most.", "Energies are electronic ones, extrapolated to no smearing, with no zero-point, thermal or entropy terms and no spin–orbit coupling. They hold for this slab and coverage, and the slab's size wasn't varied for this case."], "doubts": ["Some of these results are doubtful; see the notes after them."], "reacting_bonds": {"site_and_mechanism": "Si₂H₅ goes to a surface Ge atom and SiH₃ to the other", "bonds_to_form": ["Si159–Ge11", "Si160–Ge12"], "bonds_to_break": ["Si159–Si160"]}, "outcome": "One saddle was found on the path.", "values": [{"quantity": "barrier", "definition": "The energy of the saddle less that of the adsorbed complex. The path itself starts 0.16 eV above the latter, and no barrier between those two was calculated.", "eV": {"r²SCAN+rVV10": 0.46, "HSE06-D3(BJ)": 0.39, "rev-vdW-DF2": 0.5, "RPBE": 0.81, "ωB97M-V on a cluster": 0.44}, "agreement": "The slab's 3 methods with dispersion span 0.11 eV, or 24% of r²SCAN+rVV10's value.", "zero_point_term_to_add_eV": {"r²SCAN+rVV10": 0.02}}, {"quantity": "saddle's energy from the gas", "definition": "The energy of the saddle less that of the reactants apart. It's negative where the saddle lies below the gas's level.", "eV": {"r²SCAN+rVV10": -0.6, "HSE06-D3(BJ)": -0.83, "rev-vdW-DF2": -0.47, "RPBE": 0.9, "ωB97M-V on a cluster": -0.72}, "agreement": "The slab's 3 methods with dispersion agree on the sign, and span 0.36 eV, or 60% of r²SCAN+rVV10's value. RPBE, without dispersion, has the opposite sign to r²SCAN+rVV10.", "zero_point_term_to_add_eV": {"r²SCAN+rVV10": 0.06}}, {"quantity": "reverse barrier, with further reactions", "definition": "The energy of the saddle less that of the path's end. It isn't that of the equation as written, since other bonds have changed too (in the path's end, Ge11–Si160 formed).", "eV": {"r²SCAN+rVV10": 0.13, "HSE06-D3(BJ)": 0.14, "rev-vdW-DF2": 0.09, "RPBE": 0.05, "ωB97M-V on a cluster": 0.18}, "agreement": "The slab's 3 methods with dispersion span 0.05 eV, or 38% of r²SCAN+rVV10's value.", "zero_point_term_to_add_eV": {"r²SCAN+rVV10": 0.0}}, {"quantity": "largest rise", "definition": "Each method's own largest rise from one state to a later one, between the reactants and the products, among the states that it calculated. In r²SCAN+rVV10 it's from the adsorbed complex to the saddle.", "eV": {"r²SCAN+rVV10": 0.46, "HSE06-D3(BJ)": 0.39, "rev-vdW-DF2": 0.5, "RPBE": 0.9, "ωB97M-V on a cluster": 0.44}, "agreement": "The slab's 3 methods with dispersion span 0.11 eV, or 24% of r²SCAN+rVV10's value.", "zero_point_term_to_add_eV": {"r²SCAN+rVV10": 0.02}}, {"quantity": "adsorption energy", "definition": "The energy of the adsorbed complex less that of the reactants apart. It's negative where the gas binds, before it reacts. Only places near the reacting sites were searched.", "eV": {"r²SCAN+rVV10": -1.06, "HSE06-D3(BJ)": -1.22, "rev-vdW-DF2": -0.97, "RPBE": 0.09, "ωB97M-V on a cluster": -1.16}, "agreement": "The slab's 3 methods with dispersion agree on the sign, and span 0.25 eV, or 24% of r²SCAN+rVV10's value. RPBE, without dispersion, has the opposite sign to r²SCAN+rVV10.", "zero_point_term_to_add_eV": {"r²SCAN+rVV10": 0.04}}, {"quantity": "reaction energy, with further reactions", "definition": "The energy of the path's end less that of the reactants apart. It's negative where the step releases energy. The product is the minimum in which this path ends, and may not be the lowest. It isn't that of the equation as written, since other bonds have changed too (in the path's end, Ge11–Si160 formed).", "eV": {"r²SCAN+rVV10": -0.72, "HSE06-D3(BJ)": -0.97, "rev-vdW-DF2": -0.56, "RPBE": 0.85, "ωB97M-V on a cluster": -0.9}, "agreement": "The slab's 3 methods with dispersion agree on the sign, and span 0.41 eV, or 57% of r²SCAN+rVV10's value. RPBE, without dispersion, has the opposite sign to r²SCAN+rVV10.", "zero_point_term_to_add_eV": {"r²SCAN+rVV10": 0.06}}, {"quantity": "reaction energy to the lowest product found", "definition": "The same equation's energy, to the lowest product of a separate search over sites and conformers, which a learned potential proposed and DFT relaxed. No path to that product was calculated. This case's series take this value. Its route or site, before it relaxed: Si₂H₅ goes to a surface Ge atom and SiH₃ to the other. In it Ge11 is bonded to Si159, Ge27, Ge23 and Ge12; Ge12 is bonded to Si160, Ge24, Ge28 and Ge11; Si159 is bonded to H169, H168, Si164 and Ge11; Si160 is bonded to H162, H163, H161 and Ge12.", "eV": {"r²SCAN+rVV10": -2.32, "HSE06-D3(BJ)": -2.54, "rev-vdW-DF2": -1.91, "RPBE": -0.8}, "agreement": "The slab's 3 methods with dispersion agree on the sign, and span 0.63 eV, or 27% of r²SCAN+rVV10's value. RPBE, without dispersion, has the same sign as r²SCAN+rVV10."}], "rate_constants": {"about": "log₁₀ of rates in s⁻¹ over one saddle at one site, by harmonic transition-state theory. Each takes its method's energies, and r²SCAN+rVV10's quantum vibrations of the atoms that the zero-point terms cover, with those under 50 cm⁻¹ raised to that. The spread is that of the methods with dispersion. It isn't the whole error, since tunnelling, other paths, anharmonic motion and the other atoms' entropy are left out. None is given where a barrier is too low for the theory, or from a molecule that the method binds by under 3kT. They haven't been checked against measurements, and aren't rates of growth or etching.", "tables": [{"of": "From the gas over the saddle. It's for a free site and an ideal gas at 1 Torr, and holds while adsorbed molecules mostly desorb again. None is given where they would mostly fill the site.", "rates": [{"celsius": 300, "log10_per_second": {"r²SCAN+rVV10": 3.7, "HSE06-D3(BJ)": null, "rev-vdW-DF2": 2.6, "RPBE": -9.5, "ωB97M-V on a cluster": null}}, {"celsius": 400, "log10_per_second": {"r²SCAN+rVV10": 3.1, "HSE06-D3(BJ)": null, "rev-vdW-DF2": 2.1, "RPBE": -8.1, "ωB97M-V on a cluster": 4.0}}, {"celsius": 500, "log10_per_second": {"r²SCAN+rVV10": 2.6, "HSE06-D3(BJ)": 4.1, "rev-vdW-DF2": 1.8, "RPBE": -7.1, "ωB97M-V on a cluster": 3.4}, "spread_in_decades": 2.3}]}, {"of": "From the adsorbed complex over the saddle. The molecule can desorb instead, so this doesn't rank gases by how readily they react.", "rates": [{"celsius": 300, "log10_per_second": {"r²SCAN+rVV10": 7.6, "HSE06-D3(BJ)": 8.2, "rev-vdW-DF2": 7.3, "RPBE": null, "ωB97M-V on a cluster": 7.8}, "spread_in_decades": 0.9}, {"celsius": 400, "log10_per_second": {"r²SCAN+rVV10": 8.2, "HSE06-D3(BJ)": 8.7, "rev-vdW-DF2": 8.0, "RPBE": null, "ωB97M-V on a cluster": 8.4}, "spread_in_decades": 0.7}, {"celsius": 500, "log10_per_second": {"r²SCAN+rVV10": 8.7, "HSE06-D3(BJ)": 9.1, "rev-vdW-DF2": 8.5, "RPBE": null, "ωB97M-V on a cluster": 8.8}, "spread_in_decades": 0.6}]}]}, "states": {"about": "All of these are r²SCAN+rVV10's, unless a key names another method. An atom's number is its place in the cell, and a bonded neighbour is any atom within about 1.3 times the sum of the covalent radii, which at a saddle can be a mere contact. Energies count from the surface before the step, with any arriving gas far away. An imaginary wavenumber is from DFT's curvature along a direction that the optimiser's model gave, so its size is a lower limit. Stiff vibrations are the harmonic ones above 1300 cm⁻¹, of the atoms around the reacting bonds alone. Bader's charges are left out where their basins were doubtful, and on a slab with covalent bonds between like atoms, where their signs can mislead. Löwdin's are on another scale, and are too positive by the electrons that their orbitals miss, as their mean shows. A slab's gap and edges are those of the whole thin slab at its k-points, surface states and underside included, so they aren't the material's own. Those points omit Γ, so they can overstate even the slab's gap, and serve only to compare states. Where a molecule has no bound empty level, its LUMO is a state of its box. The dipole is the whole cell's, and is positive where its positive end is on top.", "in_order": [{"state": "the surface before the step", "is": "a minimum", "bonded_neighbours_Å": {"Ge11": "Ge23 2.43, Ge27 2.44, Ge12 2.53", "Ge12": "Ge11 2.53, Ge28 2.53, Ge24 2.53"}, "loewdin_charges_e": {"Ge11": 0.26, "Ge12": 0.01, "mean of all atoms": 0.03}, "gap_eV": {"r²SCAN+rVV10": 1.1, "HSE06-D3(BJ)": 1.51}, "band_edges_from_the_vacuum_eV": {"r²SCAN+rVV10": {"highest_filled": -6.46, "lowest_empty": -5.36}, "HSE06-D3(BJ)": {"highest_filled": -6.7, "lowest_empty": -5.19}}, "dipole_e_Å": -1.9}, {"state": "the arriving gas", "is": "a molecule of Si₃H₈", "lengths_Å": {"Si159–Si160": 2.34}, "stiff_vibrations_per_cm": [2191, 2198, 2209, 2213, 2217, 2218, 2220, 2222], "bonded_neighbours_Å": {"Si159": "H169 1.49, H168 1.49, Si160 2.34, Si164 2.34", "Si160": "H161 1.48, H163 1.49, H162 1.49, Si159 2.34"}, "loewdin_charges_e": {"Si159": 0.24, "Si160": 0.4, "mean of all atoms": 0.05}, "homo_lumo_gap_eV": {"r²SCAN+rVV10": 6.35, "HSE06-D3(BJ)": 6.88}}, {"state": "the adsorbed complex", "is": "a minimum off the path, the lowest that was found with the gas whole, which may lie at another site", "energy_eV": -1.06, "lengths_Å": {"Si159–Si160": 2.34, "H163–Ge11": 1.71, "Si160–Cl154": 2.66}, "stiff_vibrations_per_cm": [1539, 2208, 2220, 2222, 2222, 2240, 2245, 2247], "bonded_neighbours_Å": {"Ge11": "H163 1.71, Ge27 2.45, Ge23 2.45, Ge12 2.60", "Cl154": "Ge10 2.24, Si160 2.66", "Si159": "H169 1.48, H168 1.49, Si160 2.34, Si164 2.34", "Si160": "H162 1.48, H161 1.48, H163 1.68, Si159 2.34, Cl154 2.66", "H163": "Si160 1.68, Ge11 1.71"}, "loewdin_charges_e": {"Ge11": 0.18, "Cl154": -0.16, "Si159": 0.27, "Si160": 0.5, "H163": -0.07, "mean of all atoms": 0.03}, "gap_eV": {"r²SCAN+rVV10": 1.69, "HSE06-D3(BJ)": 2.08}, "dipole_e_Å": -1.34, "other_bonds_since_the_reactants": "Ge11–H163 and Cl154–Si160 formed"}, {"state": "the path's start", "is": "a minimum", "energy_eV": -0.9, "lengths_Å": {"Si159–Ge11": 3.11, "Si160–Ge12": 3.89, "Si159–Si160": 2.34}, "other_bonds_since_the_reactants": "Ge11–H168 formed"}, {"state": "the saddle", "is": "a saddle", "energy_eV": -0.6, "lengths_Å": {"Si159–Ge11": 2.82, "Si160–Ge12": 3.28, "Si159–Si160": 2.61}, "angles_deg": {"Si160–Si159–Ge11": 57, "Si159–Si160–Ge12": 116}, "imaginary_wavenumber_per_cm": 48, "stiff_vibrations_per_cm": [2156, 2193, 2222, 2224, 2237, 2243, 2268, 2279], "bonded_neighbours_Å": {"Ge11": "Ge23 2.47, Ge27 2.47, Ge12 2.66, Si160 2.62, Si159 2.82", "Ge12": "Ge28 2.51, Ge24 2.52, Ge11 2.66", "Si159": "H169 1.48, H168 1.48, Si164 2.36, Si160 2.61, Ge11 2.82", "Si160": "H161 1.48, H163 1.48, H162 1.49, Si159 2.61, Ge11 2.62"}, "loewdin_charges_e": {"Ge11": 0.04, "Ge12": -0.01, "Si159": 0.35, "Si160": 0.5, "mean of all atoms": 0.03}, "gap_eV": {"r²SCAN+rVV10": 1.65, "HSE06-D3(BJ)": 2.04}, "dipole_e_Å": -1.39}, {"state": "the path's end", "is": "a minimum", "energy_eV": -0.72, "lengths_Å": {"Si159–Ge11": 2.44, "Si160–Ge12": 2.85, "Si159–Si160": 3.35}, "stiff_vibrations_per_cm": [2146, 2161, 2193, 2225, 2231, 2243, 2257, 2261], "bonded_neighbours_Å": {"Ge11": "Si159 2.44, Si160 2.49, Ge23 2.46, Ge27 2.48", "Ge12": "Ge28 2.50, Ge24 2.51, Si160 2.85", "Si159": "H169 1.49, H168 1.49, Si164 2.35, Ge11 2.44", "Si160": "H161 1.48, H163 1.48, H162 1.49, Ge11 2.49, Ge12 2.85"}, "loewdin_charges_e": {"Ge11": -0.11, "Ge12": 0.1, "Si159": 0.33, "Si160": 0.51, "mean of all atoms": 0.03}, "gap_eV": {"r²SCAN+rVV10": 1.46, "HSE06-D3(BJ)": 1.87}, "dipole_e_Å": -1.55, "other_bonds_since_the_reactants": "Ge11–Si160 formed, and Ge11–Ge12 parted"}]}, "structures": {"about": "Positions in Å of the reacting groups and the atoms that hold them, with the vacuum along +z. The slab is periodic in its plane, so two bonded atoms may be printed a cell apart. The minima and saddles are r²SCAN+rVV10's.", "the path's start": "Ge11 9.01 8.04 15.20; Ge12 11.52 8.03 15.85; Ge23 8.09 6.02 14.13; Ge24 11.89 6.17 14.16; Ge27 8.11 10.00 14.03; Ge28 11.89 9.84 14.12; Si159 7.60 7.58 17.93; Si160 9.53 6.66 18.89; H161 10.31 7.79 19.44; H162 9.09 5.75 19.98; H163 10.33 5.93 17.88; Si164 6.60 9.19 19.32; H165 5.76 10.14 18.57; H166 5.78 8.39 20.27; H167 7.69 9.87 20.05; H168 8.09 8.45 16.71; H169 6.67 6.62 17.30", "the saddle": "Ge11 8.95 7.99 15.34; Ge12 11.56 8.03 15.80; Ge23 8.12 6.03 14.09; Ge24 11.88 6.17 14.13; Ge27 8.15 9.97 14.07; Ge28 11.90 9.85 14.10; Si159 6.70 8.00 17.05; Si160 9.11 7.44 17.89; H161 9.81 8.64 18.38; H162 8.17 6.91 18.92; H163 10.00 6.31 17.52; Si164 6.40 9.12 19.10; H165 5.50 10.27 18.92; H166 5.80 8.08 19.98; H167 7.70 9.54 19.66; H168 6.18 8.74 15.87; H169 6.30 6.58 16.98", "the path's end": "Ge11 8.58 7.99 15.53; Ge12 11.63 8.04 15.74; Ge23 8.13 6.04 14.10; Ge24 11.89 6.15 14.12; Ge27 8.18 9.96 14.08; Ge28 11.90 9.89 14.08; Si159 6.52 8.15 16.82; Si160 9.67 7.42 17.70; H161 10.17 8.64 18.37; H162 8.44 6.95 18.41; H163 10.60 6.28 17.67; Si164 6.53 9.04 18.99; H165 5.63 10.21 19.03; H166 6.03 7.96 19.88; H167 7.89 9.43 19.41; H168 5.70 8.96 15.87; H169 6.06 6.74 16.78"}, "notes_on_the_results": {"doubts": ["At the path's end both halves lie nearest to Ge11, for the atoms' sizes. So one hasn't wholly moved to its own site, and the way on to there wasn't calculated.", "By the path's end, Ge11–Si160 formed, and Ge11–Ge12 parted too. The equation doesn't show that, and the energies include it."]}, "run_times": ["relaxations with the learned potential PET-MAD and D3(BJ) (158 atoms): 47 s on 8 vCPUs (AMD EPYC).", "r²SCAN+rVV10 relaxation in our DFT code, with the learned potential PET-MAD choosing the steps, 9 runs (158 to 169 atoms): 113 to 202 s each on 16 vCPUs (AMD EPYC, Intel Xeon).", "r²SCAN+rVV10 single point in our DFT code, with a search for lower electronic states, 12 runs (158 to 169 atoms): 208 to 731 s each on 16 vCPUs (AMD EPYC, Intel Xeon).", "search for the step's paths with the learned potential PET-MAD and D3(BJ) (169 atoms): 14,750 s on 16 vCPUs (AMD EPYC).", "r²SCAN+rVV10 relaxation of a molecule in our DFT code, with the learned potential PET-MAD choosing the steps (11 atoms): 22 s on 8 vCPUs (AMD EPYC).", "r²SCAN+rVV10 single point of a molecule in our DFT code, with a search for lower electronic states (11 atoms): 31 s on 8 vCPUs (AMD EPYC).", "r²SCAN+rVV10 search for saddles and their ends in our DFT code, with the learned potential PET-MAD choosing the steps (169 atoms): 2,468 s on 16 vCPUs (AMD EPYC).", "rev-vdW-DF2 single point of a molecule in our DFT code, with a search for lower electronic states (11 atoms): 13 s on 8 vCPUs (AMD EPYC).", "RPBE single point of a molecule in our DFT code, with a search for lower electronic states (11 atoms): 8 s on 8 vCPUs (AMD EPYC).", "HSE06-D3(BJ) single point of a molecule in our DFT code, with a search for lower electronic states (11 atoms): 28 s on 8 vCPUs (AMD EPYC).", "rev-vdW-DF2 single point in our DFT code, with a search for lower electronic states, 2 runs (158 to 169 atoms): 143 to 269 s each on 16 vCPUs (AMD EPYC).", "RPBE single point in our DFT code, with a search for lower electronic states, 2 runs (158 to 169 atoms): 155 to 235 s each on 16 vCPUs (AMD EPYC).", "HSE06-D3(BJ) single point in our DFT code, with a search for lower electronic states (158 atoms): 40 s on one H200.", "rev-vdW-DF2 single points on 3 structures in our DFT code, with a search for lower electronic states (169 atoms): 2,093 s on 16 vCPUs (Intel Xeon).", "RPBE single points on 3 structures in our DFT code, with a search for lower electronic states (169 atoms): 1,968 s on 16 vCPUs (Intel Xeon).", "HSE06-D3(BJ) single points on 3 structures in our DFT code, with a search for lower electronic states (169 atoms): 158 s on one H100.", "r²SCAN+rVV10 force constants by finite differences in our DFT code, 4 runs (158 to 169 atoms): 837 to 9,489 s each on 16 vCPUs (AMD EPYC, Intel Xeon).", "r²SCAN+rVV10 force constants by finite differences in our DFT code (11 atoms): 328 s on 8 vCPUs (AMD EPYC).", "search for the lowest product with the learned potential PET-MAD and D3(BJ) (169 atoms): 399 s on 16 vCPUs (Intel Xeon).", "HSE06-D3(BJ) single point in our DFT code, with a search for lower electronic states (169 atoms): 947 s on 32 vCPUs (AMD EPYC).", "ωB97M-V single point in our DFT code, with a search for lower electronic states (169 atoms): 5,076 s on 32 vCPUs (AMD EPYC).", "single points of a molecule or a capped cluster in HSE06-D3(BJ), ωB97M-V, r²SCAN+rVV10, in a triple-zeta basis, in our DFT code, 4 runs (26 to 37 atoms): 33 to 68 s each on 16 vCPUs (AMD EPYC, AMD EPYC 9755, Intel Xeon 6975P-C).", "single points of a molecule or a capped cluster in HSE06-D3(BJ), ωB97M-V, r²SCAN+rVV10, in a triple-zeta basis, in our DFT code (11 atoms): 5 s on 8 vCPUs (AMD EPYC)."]}